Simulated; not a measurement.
{"formula": "BaCl2·H2O", "space_group": "Pnma", "property": "point defect", "of": {"defect": "interstitial H"}, "method": {"name": "HSE06 supercell at one k-point, with the atoms held where r²SCAN left them after a search in PBEsol, and corrected for its size", "program": "VASP 6.6.1, with our DFT code for the band gap and the permittivities, and pydefect 0.10.1 for the correction", "known_error": "Hydrogen's levels were 0.09 eV from measured ones on average in eight semiconductors, though in wide gaps it came out deep where a shallow state is also seen."}, "notes": ["Charges from +1 to −1 were calculated, in a supercell of 72 atoms whose images lie 10.2 Å apart. There, at one mean-value k-point, away from Γ, VASP relaxed eleven defect structures with PBEsol, and then, with r²SCAN, the best at each charge that the defect held. A relaxation stops, often at its first step in the second functional, once it is predicted to gain under 4 meV more in the first or 8 meV in the second, and that gain is counted. One that runs out of steps may have up to 50 meV left. The size correction (after Kumagai and Oba) uses a static permittivity of 7.0 to 11.5 by axis.", "Only its likeliest places were calculated, so a lower one may have been missed. Only the nearest neighbours are listed, so longer bonds may be left out.", "The remaining notes are on the crystal's structure and ground state.", "The gap in r²SCAN is typically 20 to 30% too narrow, by our tests."], "caution": "Some of these results are doubtful; see the notes after them.", "values": {"host_band_gap_eV": 6.62, "stable_charges": [1, -1], "transition_levels": [{"charges": "+1/-1", "above_valence_band_eV": 3.62, "below_conduction_band_eV": 3.0}]}, "structure": {"cell": {"a": 11, "b": 4.515, "c": 9.124}, "sites": [["Ba", "4c", 0.1916, 0.25, 0.1013], ["O", "4c", 0.1535, 0.25, 0.5912], ["H", "4c", 0.0824, 0.25, 0.6551], ["H", "4c", 0.1185, 0.25, 0.494], ["Cl", "4c", 0.3783, 0.25, 0.8297], ["Cl", "4c", 0.3967, 0.25, 0.377]], "relaxed_in": "r²SCAN", "starting_structure": "a calculated one from the Materials Project"}, "ground_state": {"method": "r²SCAN", "program": "our DFT code", "energy_above_hull_meV_per_atom": 1, "magnetic_order": "none"}, "notes_on_the_results": {"notes": ["VASP then ran HSE06 on three of the defect's structures and on the perfect cell, with the atoms held. Those are the states that were stable in r²SCAN or might become so, and the hybrid hasn't tested any other charge. The valence-band top is the perfect cell's highest level, moved by r²SCAN's step from its k-point to the true top, and the gap of 6.6 eV is HSE06's by our DFT code.", "As the Fermi level rises through the gap, the defect's charge goes from +1 to −1. (+1/−1) lies 3.62 eV above the valence-band top and 3.00 eV below the conduction-band bottom. It takes more than one electron at once (negative U), and there the charge 0 lies 0.94 eV higher.", "Counting from the valence-band top, the study from r²SCAN's energies, in the same gap, has (+1/−1) at 3.49 eV.", "At a charge of +1, it has 1 O at 1.03 Å, and 2 H atoms have moved 0.8 to 1.0 Å off their sites. At a charge of −1, it has 1 H at 0.75 Å, and one H atom has moved 1.0 Å towards it.", "HSE06 often makes so wide a gap too narrow, by a few tenths of an eV or, in the widest, by over 2 eV, so levels may lie further from one edge or both than is given, and one just inside the true gap may be missed."]}, "run_times": {"this_property": ["Our DFT code, r²SCAN single point (24 atoms, 24 k-points): 13 s on 4 vCPUs (AMD EPYC).", "Our DFT code, HSE06 single point with band energies (24 atoms, 12 k-points, bands at 2 k-points): 88 s on 16 vCPUs (AMD EPYC).", "Our DFT code, r²SCAN single point with band energies (24 atoms, 48 k-points, bands at 4 k-points): 22 s on 4 vCPUs (AMD EPYC).", "Our DFT code, r²SCAN DFPT Γ-point phonons, permittivity and Born charges with their ground state (24 atoms, 24 k-points, further k-points of its own for the field's response): 49 s on 16 vCPUs (AMD EPYC).", "pydefect, finite-size charge corrections, 13 runs: 2 s each on 4 vCPUs, summing to 26 s.", "Its runs, timed or not, include those on the perfect crystal, and the semilocal search for the defect's structures."]}}